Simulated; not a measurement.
{"formula": "Ba2Mg2P3", "space_group": "C2/m", "property": "Bader charges", "method": {"name": "r²SCAN+rVV10, with Bader's analysis of the density", "program": "our DFT code", "known_error": "In our tests on over 100 crystals, our DFT code's and VASP's mean charges of an element differed by 0.01 e in the median, and by about 0.3 e at most, in perchlorates, where our DFT code's match a calculation with all the electrons."}, "notes": ["Sites are numbered by element in the order of the structure's list, and are given only where an element's atoms differ by 0.05 e or more.", "A Bader charge is not an oxidation state: in a salt it's usually smaller, and in an alloy it also counts how the atoms share the space.", "Our own script averages the atoms' charges, and gives any maximum of the density on a bond between two like atoms of a non-metal or metalloid to those atoms."], "caution": "The crystal's structure or ground state is in some doubt; see the notes after the results.", "structure": {"cell": {"a": 16.859, "b": 4.404, "c": 12.361, "beta": 126.41}, "sites": [["Ba", "4i", 0.1146, 0, 0.4621], ["Ba", "4i", 0.2272, 0, 0.8285], ["Mg", "4i", 0.0859, 0, 0.1501], ["Mg", "4i", 0.4644, 0, 0.1821], ["P", "4i", 0.1073, 0, 0.9564], ["P", "4i", 0.3529, 0, 0.7095], ["P", "4i", 0.4385, 0, 0.3881]], "relaxed_in": "r²SCAN+rVV10", "starting_structure": "a calculated one from the Alexandria database"}, "values": {"mean_charges_e": {"Ba": 1.32, "Mg": 1.59, "P": -1.94}, "charges_of_unlike_sites_e": {"P1": -2.27, "P2": -2.19, "P3": -1.36}, "mean_basin_volumes_Å3": {"Ba": 27.4, "Mg": 6.9, "P": 38.7}}, "ground_state": {"method": "r²SCAN+rVV10", "program": "our DFT code", "energy_above_hull_meV_per_atom": 11, "magnetic_order": "none"}, "notes_on_the_results": {"notes": ["The remaining notes are on the crystal's structure and ground state.", "At its size, the gap in r²SCAN+rVV10 is typically 20 to 40% too narrow, by our tests, and can be under half the real one."]}, "run_times": {"this_property": ["Our DFT code, r²SCAN+rVV10 single point with Bader charges (14 atoms, 120 k-points): 11 s on 16 vCPUs (AMD EPYC)."]}}